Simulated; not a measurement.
{"formula": "Na2LiCrBr6", "space_group": "R3", "property": "effective masses", "method": {"name": "r²SCAN+U+rVV10 without spin–orbit coupling or phonons, as the bare bands' conductivity masses, averaged over each edge's carriers at 300 K", "program": "The DFT code and BoltzTraP2 26.3.1"}, "notes": ["A carrier's mass is the harmonic mean over directions.", "The distance to the next band is the least at one k-point, among the states within 0.1 eV of the edge.", "A density-of-states mass is that of one band with both spins which would hold as many carriers.", "The moments are held in their order, which a real crystal may have lost at 300 K. Another order, even of nearly the same energy, can halve or double a heavy mass.", "These masses can depend strongly on the U, and with the same U two codes differed by a quarter in one of our tests. Real carriers in such a crystal may hop as small polarons, which are left out.", "Coordinates of k are in the reciprocal axes of the conventional cell.", "The remaining notes are on the crystal's structure and ground state.", "In our tests on five chlorides and bromides, the gap in r²SCAN with a U was up to 1.5 eV too narrow.", "r²SCAN+U+rVV10 can choose the wrong magnetic order, or give one to a crystal that really has none."], "caution": "Some of these results are doubtful; see the notes after them.", "structure": {"cell": {"a": 6.789, "c": 20.315}, "sites": [["Na", "3a", 0, 0, 0], ["Na", "3a", 0, 0, 0.4948], ["Li", "3a", 0, 0, 0.1669], ["Cr", "3a", 0, 0, 0.8245], ["Br", "9b", 0.0171, 0.7069, 0.8991], ["Br", "9b", 0.0086, 0.309, 0.7529]], "relaxed_in": "r²SCAN+U+rVV10 (U = 1 eV on Cr)", "starting_structure": "a calculated one from the Alexandria database"}, "values": {"electron_mass_mₑ": 8.2, "electron_masses_by_direction_mₑ": {"in the ab plane": 9.3, "along c": 6.5}, "electron_density_of_states_mass_mₑ": 8.9, "effective_density_of_conduction_states_at_300_K_per_cm3": 6.7e+20, "conduction_bottom_at": "near k = (0.1, 0.34, 1.02)", "distance_to_the_next_conduction_band_of_its_spin_eV": 0.02, "distance_to_the_conduction_bottom_of_the_other_spin_eV": 1.55, "hole_mass_mₑ": 4.6, "hole_masses_by_direction_mₑ": {"in the ab plane": 3.1, "along c": 48}, "hole_density_of_states_mass_mₑ": 5.4, "effective_density_of_valence_states_at_300_K_per_cm3": 3.2e+20, "valence_top_at": "near k = (0, 0, 0.65)", "distance_to_the_next_valence_band_of_its_spin_eV": 0.0, "distance_to_the_valence_top_of_the_other_spin_eV": 0.06}, "ground_state": {"method": "r²SCAN+U+rVV10", "program": "dft", "energy_above_hull_meV_per_atom": 34, "magnetic_order": "ferromagnetic", "kind_of_order_is_decided_in_this_method": false}, "notes_on_the_results": {"notes": ["HSE06 puts the valence top at Γ, so the holes' masses may differ from these.", "The remaining notes are on the crystal's structure and ground state.", "The magnetic order is undecided, since the lowest states are too close to rank with confidence.", "The gap depends on the order: in r²SCAN+U+rVV10 and on the same k-points, another state, with opposed spins and no net moment, has a gap that is 0.06 eV wider."], "on_the_method": {"known_error": "We have no test on magnets or on bands as narrow as its electrons' and holes', whose masses depend strongly on the functional and the U, and whose real carriers often hop as small polarons."}}, "run_times": {"this_property": ["r²SCAN+U+rVV10 single point with band energies, 6 runs (10 atoms, 256 k-points, spin-polarised): from 8 s (bands at 2 k-points) to 50 s (bands at 320 k-points) on 16 vCPUs, summing to 3.1 min.", "BoltzTraP2, band interpolation and Boltzmann transport (10 atoms, 13 bands, 529 irreducible k-points): 6 s on 4 vCPUs (AMD EPYC).", "Together these used 49 vCPU-minutes."]}}